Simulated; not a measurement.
{"formula": "YScPdAg", "space_group": "P4mm", "property": "plasma frequency and Fermi velocity", "method": {"name": "r²SCAN", "program": "The DFT code and BoltzTraP2 26.3.1", "known_error": "In our tests on 28 metals, its plasma frequencies missed the measured ones by 13% in the median and were mostly too high, most of all in the magnets Fe and FeSn, at 1.7 and 2.6 times the measured."}, "notes": ["BoltzTraP2 interpolated the bands from 550 irreducible k-points. The sums over the Fermi surface are at 300 K, without spin–orbit coupling. The plasma frequency is Drude's, unscreened. All electrons are taken to have one mean free path λ, which isn't calculated. Correlations that make electrons heavier are left out."], "values": {"plasma_frequency_eV": 5.6, "rms_fermi_velocity_1e5_m_per_s": 5.64, "resistivity_times_mean_free_path_1e-16_ohm_m2": 9.27, "lowest_plasma_frequency_eV": 5.32, "highest_plasma_frequency_eV": 5.73, "resistivity_times_mean_free_path_along_best_axis_1e-16_ohm_m2": 8.96, "resistivity_times_mean_free_path_along_worst_axis_1e-16_ohm_m2": 9.96}, "structure": {"cell": {"a": 3.44, "c": 6.999}, "sites": [["Y", "1a", 0, 0, 0], ["Sc", "1a", 0, 0, 0.4764], ["Pd", "1b", 0.5, 0.5, 0.2645], ["Ag", "1b", 0.5, 0.5, 0.713]], "relaxed_in": "r²SCAN", "starting_structure": "a calculated one from the Alexandria database"}, "ground_state": {"method": "r²SCAN", "program": "dft", "energy_above_hull_meV_per_atom": 33, "magnetic_order": "none"}, "notes_on_the_results": {"notes": ["The plasma frequency is 5.73 eV in the ab plane and 5.32 along c, with a root mean square of 5.60. On their own k-mesh, these sums have 0.78 states per eV and atom at the Fermi level.", "The resistivity times λ is 8.96 × 10⁻¹⁶ Ω m² in the ab plane and 9.96 along c, with a harmonic mean of 9.27."]}, "run_times": {"this_property": ["r²SCAN single point with band energies, 5 runs (4 atoms, 512 k-points): from 12 s (bands at 105 k-points) to 23 s (bands at 550 k-points) on 4 vCPUs (AMD EPYC), summing to 87 s.", "BoltzTraP2, band interpolation and Boltzmann transport, 3 runs (4 atoms, 4 bands): from 9 s (105 irreducible k-points) to 12 s (550 irreducible k-points) on 4 vCPUs (Intel Xeon), summing to 31 s.", "Together these used 7.9 vCPU-minutes."]}}